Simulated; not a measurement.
{"formula": "Ba4SrZn", "space_group": "P4/mmm", "property": "plasma frequency and Fermi velocity", "method": {"name": "r²SCAN", "program": "The DFT code and BoltzTraP2 26.3.1", "known_error": "In our tests on 28 metals, its plasma frequencies missed the measured ones by 13% in the median and were mostly too high, most of all in the magnets Fe and FeSn, at 1.7 and 2.6 times the measured."}, "notes": ["BoltzTraP2 interpolated the bands from 680 irreducible k-points. The sums over the Fermi surface are at 300 K, without spin–orbit coupling. The plasma frequency is Drude's, unscreened. All electrons are taken to have one mean free path λ, which isn't calculated. Correlations that make electrons heavier are left out.", "These are the figures of the magnetic order that is given, and can change much with that order.", "The remaining notes are on the crystal's structure and ground state.", "r²SCAN can give a metal moments that are too large, or that the real one lacks, and can choose the wrong order."], "caution": "The crystal's structure or ground state is in some doubt; see the notes after the results.", "structure": {"cell": {"a": 4.217, "c": 18.087}, "sites": [["Ba", "2g", 0, 0, 0.395], ["Ba", "2h", 0.5, 0.5, 0.1896], ["Sr", "1a", 0, 0, 0], ["Zn", "1d", 0.5, 0.5, 0.5]], "relaxed_in": "r²SCAN", "starting_structure": "a calculated one from the Alexandria database"}, "values": {"plasma_frequency_eV": 1.8, "rms_fermi_velocity_1e5_m_per_s": 3.49, "resistivity_times_mean_free_path_1e-16_ohm_m2": 58.3, "lowest_plasma_frequency_eV": 0.48, "highest_plasma_frequency_eV": 2.18, "resistivity_times_mean_free_path_along_best_axis_1e-16_ohm_m2": 40.4, "resistivity_times_mean_free_path_along_worst_axis_1e-16_ohm_m2": 494}, "ground_state": {"method": "r²SCAN", "program": "dft", "energy_above_hull_meV_per_atom": 7, "magnetic_order": "antiferromagnetic"}, "notes_on_the_results": {"notes": ["The plasma frequency is 2.18 eV in the ab plane and 0.48 along c, with a root mean square of 1.80. On their own k-mesh, these sums have 0.55 states per eV and atom at the Fermi level.", "The resistivity times λ is 40.4 × 10⁻¹⁶ Ω m² in the ab plane and 494 along c, with a harmonic mean of 58.3.", "The remaining notes are on the crystal's structure and ground state.", "Relaxing the crystal in its magnetic order failed or led to another order, so its structure is not its own minimum."]}, "run_times": {"this_property": ["r²SCAN single point with band energies, 9 runs (12 atoms, 144 k-points, spin-polarised): from 31 s (bands at 25 k-points) to 2.3 min (bands at 680 k-points) on 16 vCPUs (AMD EPYC), summing to 12 min.", "BoltzTraP2, band interpolation and Boltzmann transport, 5 runs (12 atoms, 26 bands): from 4 s (25 irreducible k-points) to 12 s (680 irreducible k-points) on 4 vCPUs (AMD EPYC), summing to 32 s.", "Together these used 3.1 vCPU-hours."]}}